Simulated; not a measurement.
{"formula": "CsCu3O2", "space_group": "P-3m1", "property": "electronic permittivity and Born charges", "method": {"name": "HSE06 perturbation theory, with the ions held, on the structure from r²SCAN", "program": "dft", "known_error": "In our tests of HSE06 on 19 crystals without moments, the electronic permittivity was typically 2% from the measured one, and at worst 35% too low."}, "notes": ["The indices and the reflectance, at normal incidence, hold well below the gap and above the vibrations, and the polarisability is by Clausius and Mossotti's relation. A single permittivity is a mean over directions, and the single index and the reflectance follow from the mean electronic permittivity. The principal indices are listed lowest first, and the birefringence is their spread.", "Tensors have x along a and y in the plane of a and b, and a Born tensor is that of the atom at its site's listed position, with a row for each direction of the field.", "The structure's stability wasn't tested in HSE06.", "The remaining notes are on the crystal's structure and ground state.", "r²SCAN puts Cu's and Ag's filled d levels too high, so such a compound's gap is typically 0.8 to 1.5 eV too narrow, and can close."], "values": {"electronic_permittivity": 3.76, "refractive_index": 1.94, "principal_refractive_indices": [1.675, 2.059, 2.059], "birefringence": 0.384, "reflectance_below_the_gap": 0.102, "electronic_polarisability_Å3_per_formula_unit": 14.4, "electronic_permittivity_tensor": [[4.24, 0, 0], [0, 4.24, 0], [0, 0, 2.81]], "born_charges_e": [{"site": "Cs", "mean": 1.35, "tensor": [[1.29, 0, 0], [0, 1.29, 0], [0, 0, 1.46]]}, {"site": "Cu", "mean": 0.4, "tensor": [[-0.07, 0, 0], [0, 1.09, 0.64], [0, 0.42, 0.2]]}, {"site": "O", "mean": -1.28, "tensor": [[-1.4, 0, 0], [0, -1.4, 0], [0, 0, -1.03]]}]}, "structure": {"cell": {"a": 5.106, "c": 5.59}, "sites": [["Cs", "1a", 0, 0, 0], ["Cu", "3f", 0.5, 0, 0.5], ["O", "2d", "1/3", "2/3", 0.3047]], "relaxed_in": "r²SCAN", "starting_structure": "a measured one from the Crystallography Open Database"}, "ground_state": {"method": "r²SCAN", "program": "dft", "energy_above_hull_meV_per_atom": 0, "magnetic_order": "none"}, "run_times": {"this_property": ["HSE06 single point (6 atoms, 48 k-points): 10 s on 16 vCPUs (AMD EPYC).", "HSE06 DFPT permittivity and Born charges with their ground state (6 atoms, 48 k-points, further k-points of its own for the field's response): 33 s on 16 vCPUs (AMD EPYC).", "Together these used 11 vCPU-minutes."]}}